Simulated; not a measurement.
{"formula": "Na2Se", "space_group": "Fm-3m", "property": "point defect", "of": {"defect": "interstitial Se"}, "method": {"name": "r²SCAN+rVV10 supercell at one k-point, searched from several starting structures in PBEsol, corrected for its size, and set against HSE06's band edges", "program": "VASP 6.6.1, with our DFT code for the band edges and the permittivity, and pydefect 0.10.1 for the correction"}, "notes": ["Charges from +4 to −2 were calculated, in a supercell of 48 atoms whose images lie 11.7 Å apart. There, at one mean-value k-point, away from Γ, VASP relaxed 21 defect structures with PBEsol, and then, with r²SCAN+rVV10, the best at each charge that the defect held. A relaxation stops, often at its first step in the second functional, once it is predicted to gain under 4 meV more in the first or 8 meV in the second, and that gain is counted. One that runs out of steps may have up to 50 meV left. The size correction (after Kumagai and Oba) uses a static permittivity of 6.3.", "The remaining notes are on the crystal's structure and ground state.", "The gap in r²SCAN+rVV10 is typically 20 to 30% too narrow, by our tests."], "caution": "Some of these results are doubtful; see the notes after them.", "values": {"host_band_gap_eV": 3.04, "stable_charges": [2, 0, -1, -2], "further_charges_may_be_stable": true, "transition_levels": [{"charges": "+2/0", "above_valence_band_eV": 0.4, "below_conduction_band_eV": 2.64}, {"charges": "0/-1", "above_valence_band_eV": 2.34, "below_conduction_band_eV": 0.71}, {"charges": "-1/-2", "above_valence_band_eV": 2.52, "below_conduction_band_eV": 0.52}], "formation_energy_with_fermi_level_at_valence_band_top_eV": {"+3": 1.04, "+2": 0.39, "+1": 0.81, "0": 1.19, "-1": 3.52, "-2": 6.04}, "formation_energy_with_fermi_level_in_mid_gap_eV": 1.19, "growth_for_these_energies": {"favours_the_defect": "most", "chemical_potentials_from_elements_at_0_K_eV": {"Se": -0.19}, "in_equilibrium_with": ["solid Na₂Se₂ from the Materials Project"]}, "opposite_growth": {"chemical_potentials_from_elements_at_0_K_eV": {"Se": -3.76}, "in_equilibrium_with": ["elemental Na"], "adds_to_formation_energy_eV": 3.57}, "unpaired_electrons": {"+2": 0, "0": 0, "-1": 1, "-2": 0}, "capture_of_a_carrier": {"charge_before": -1, "captures": "hole", "zero_phonon_line_eV": 2.34, "relaxation_energy_eV": 1.42, "mean_phonon_energy_meV": null, "huang_rhys_factor": null, "classical_barrier_to_nonradiative_capture_eV": null, "emission_peak_if_radiative_eV": 0.91, "emission_width_at_300_K_eV": 0.64}}, "structure": {"cell": {"a": 6.751}, "sites": [["Na", "8c", 0.25, 0.25, 0.25], ["Se", "4a", 0, 0, 0]], "relaxed_in": "r²SCAN+rVV10", "starting_structure": "a measured one from the Crystallography Open Database"}, "ground_state": {"method": "r²SCAN+rVV10", "program": "our DFT code", "energy_above_hull_meV_per_atom": 0, "magnetic_order": "none"}, "notes_on_the_results": {"notes": ["Aligned by the mean electrostatic potential, HSE06's valence-band top lies 0.33 eV below r²SCAN+rVV10's, and its conduction-band bottom 0.06 eV above r²SCAN+rVV10's, whose gap is 2.65 eV with the supercell's settings. Unless it is said below, a deep level stays put while those edges move, so its depth changes by that edge's shift.", "The level (+2/0) takes more than one electron at once, but there the charge +1 lies 0.02 eV higher, so near that a negative U isn't shown.", "At a charge of −2, it has 8 Na at 2.79 Å. At a charge of −1, with one unpaired electron and 59% of the atoms' spin on one Se, it has 8 Na at 2.87 Å and 2 Se at 3.39 Å. At a charge of 0, it has 1 Se at 2.40 Å and 2 Na at 2.69 Å, and one Se atom has moved 1.2 Å away from it. At a charge of +2, it has 3 Se at 2.64 to 2.67 Å and 4 Na at 3.06 to 3.19 Å, and one Na atom has moved 2.5 Å away from it.", "From its element at 0 K, whatever else that would form, it costs 0.19 eV less.", "At a charge of −1 the defect can capture a hole from the valence-band top, which frees 2.34 eV. The atoms then rearrange, by 53.8 amu^½ Å in mass-weighted distance, and give 1.42 eV to phonons, so the emission peaks at 0.91 eV. Of that relaxation, 0.18 eV is the correction for the cell's size, mostly for the ions' polarisation beyond it. The motion and its forces are only those within the cell. An atom moves by 1.5 Å or more, so that distance is too long if a like site lies nearer. By the forces that set off that motion, the phonons' mean energy is 8 meV, and so the Huang–Rhys factor is 184. That makes the band 0.25 eV wide at half its height in the cold, and 0.64 eV at 300 K. The two states' parabolas cross 0.15 eV up, which is the classical barrier to capture without light. Any error in HSE06's gap passes into these energies. One pair of parabolas doesn't describe so long a move, so the phonons' energy, the Huang–Rhys factor and the barrier can't be trusted. The hole is taken from its band's edge, though by this method it first traps itself in this crystal, by 0.22 eV, which would lower the zero-phonon line by as much. In our tests in GaN, this method's emission peaks were 0.15 to 0.9 eV too low.", "With the Fermi level at the valence-band top, the formation energy is 2.12 eV at a charge of +4. By these runs that charge is never stable, and in a larger cell the defect may not keep it.", "With the Fermi level less than 0.02 eV below the conduction-band bottom its energy is below zero, so it would form until it had pushed the Fermi level back.", "The size correction reaches 2.9 eV, so the energy at a charge of +3 is less sure. The charge −1 is stable by only 0.09 eV, which is within this method's error, so it may not be stable at all. Each charge's spin was chosen at a k-point that splits degenerate levels, and in PBEsol unless another came close there, so a higher one may be the true one. At a charge of +2 it has pushed one Na so far that it may have taken that atom's site, and left that atom as the interstitial. The two may then cost less apart. Only the nearest neighbours are listed, so longer bonds may be left out. HSE06 often makes so wide a gap too narrow, by a few tenths of an eV or, in the widest, by over 2 eV, so levels may lie further from one edge or both than is given, and one just inside the true gap may be missed. The edges' error also passes into the formation energies of charged states, and of those with a shallow or localised carrier.", "The remaining notes are on the crystal's structure and ground state.", "Learned potentials relaxed some other structures of this formula and put them higher, and DFT didn't calculate them, so one may still be lower."], "on_the_method": {"known_error": "This sort of defect wasn't checked systematically, but donors' levels deeper than 0.1 eV were 0.4 eV from measured ones on average, and anion vacancies' 0.6 eV; formation energies were 0.5 eV off for Schottky and Frenkel pairs, nearly all in halides, and a like calculation of neutral oxygen vacancies was 0.8 eV off."}}, "run_times": {"this_property": ["Our DFT code, r²SCAN single point, 2 runs (3 atoms): 4 s (5×5×5 k-mesh) and 5 s (8×8×8 k-mesh) on 4 vCPUs (AMD EPYC).", "Our DFT code, r²SCAN single point with band energies, 2 runs (3 atoms, 5×5×5 k-mesh): 5 s (bands at 9 k-points) and 6 s (bands at 47 k-points) on 4 vCPUs (AMD EPYC).", "Our DFT code, HSE06 single point with band energies (3 atoms, 5×5×5 k-mesh, bands at 1 k-point): 8 s on 16 vCPUs (AMD EPYC).", "Our DFT code, r²SCAN single point with band energies (3 atoms, 6×6×6 k-mesh, bands at 4 k-points): 6 s on 4 vCPUs (AMD EPYC).", "Our DFT code, r²SCAN DFPT Γ-point phonons, permittivity and Born charges with their ground state (3 atoms, 6×6×6 k-mesh, further k-points of its own for the field's response): 21 s on 4 vCPUs (AMD EPYC).", "pydefect, finite-size charge corrections, 24 runs: 2 to 3 s each on 4 vCPUs (AMD EPYC), summing to 49 s.", "Its runs, timed or not, include those on the perfect crystal, and any on an element, but not those behind its hull of competing phases."]}}